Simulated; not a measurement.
{"formula": "Cs3Sm3PuS8", "space_group": "R-3m", "property": "magnetic ground state among collinear orders", "method": {"name": "r²SCAN+rVV10", "program": "our DFT code", "known_error": "On compounds of Ce, Yb and the actinides in our tests, it told rightly whether a magnet has a net moment or is an antiferromagnet in 29 of 41, and gave moments to 30 of 43 that have no magnetic order."}, "notes": ["The moments are spins alone, and a site's is that within a sphere whose radius is about 0.4 of its atom's shortest bond.", "A label such as S2 counts that element's sites, in the structure's order.", "The values with spin–orbit coupling rest on a further run, with no atom moved and the spins started along c. All the others leave it out. That run, and the one without it on the same k-points, are VASP's in r²SCAN, since our DFT code can't add it with our PAW files that hold 4f electrons in the core. VASP's hold them there too. A small change in an actinide's spin doesn't show that the coupling matters little.", "Sm is calculated as trivalent, with its 4f electrons held in the core, so their moment and levels are left out. Its PAW file is pslibrary's, regenerated with an added f projector that was set by agreement with VASP.", "Sm's empty 4f level may really lie below the conduction band, and narrow the gap.", "A partly filled 5f shell has several states in r²SCAN, and a calculation can end in one that is up to 0.1 eV per atom above the lowest, with another gap and another ranking of the magnetic orders.", "The moments on plutonium are the spins alone, without the orbital moment, which opposes the spin and is usually as large or larger. The real moments on plutonium, and their order, may be quite different, or they may vanish. With five 5f electrons plutonium's real moment is about 1 μB at most, and with six it is zero, so a larger spin here doesn't mean a larger real moment.", "r²SCAN puts the filled 5f levels of plutonium too high and the empty ones too low, so the real gap may be much wider than r²SCAN's.", "The ground state's values with spin–orbit coupling are our DFT code's without it, plus the changes that VASP finds in r²SCAN, since our DFT code can't add it with our PAW files that hold 4f electrons in the core."], "caution": "Some of these results are doubtful; see the notes after them.", "values": {"magnetic_order_without_4f_moments": "ferromagnetic", "kind_of_order_is_decided_in_this_method": false, "net_moment_without_4f_moments_μB_per_formula_unit": 4.0, "magnetisation_without_4f_moments_T": 0.099, "site_moments_without_4f_moments_μB": {"Pu": 4.01, "S2": -0.04}, "with_spin_orbit": {"sizes_of_spin_moments_without_4f_moments_μB": {"Pu": 3.85}, "net_spin_moment_without_4f_moments_μB_per_formula_unit": 3.85}, "without_it_on_the_same_k_points": {"sizes_of_spin_moments_without_4f_moments_μB": {"Pu": 4.0}, "net_spin_moment_without_4f_moments_μB_per_formula_unit": 4.0}, "list_of_orders_from_another_structure_or_filling": [{"order": "spins opposed in 2/3 of the Pu–Pu pairs at 8.22 Å and 1/3 at 9.39 Å", "energy_meV_per_magnetic_atom": -87}, {"order": "spins opposed in 2/3 of the Pu–Pu pairs at 8.22 Å and 2/3 at 9.39 Å", "energy_meV_per_magnetic_atom": -87}, {"order": "spins opposed in none of the Pu–Pu pairs at 8.22 Å and all at 9.39 Å", "energy_meV_per_magnetic_atom": -8.5}, {"order": "parallel spins", "energy_meV_per_magnetic_atom": 0}]}, "structure": {"cell": {"a": 8.191, "c": 24.43}, "sites": [["Cs", "9d", 0.5, 0, 0.5], ["Sm", "9e", 0.5, 0, 0], ["Pu", "3a", 0, 0, 0], ["S", "6c", 0, 0, 0.2717], ["S", "18h", 0.1612, 0.8388, 0.0598]], "relaxed_in": "r²SCAN+rVV10", "starting_structure": "a calculated one from the Alexandria database"}, "ground_state": {"method": "r²SCAN+rVV10", "program": "our DFT code", "energy_above_hull_meV_per_atom": 14}, "notes_on_the_results": {"notes": ["By their coarse meshes of k-points, the list's energies can be several meV off.", "The magnetic order is undecided, since the lowest states are too close to rank with confidence. One of them has opposed spins and no net moment, and the values are for another.", "This is the lowest state found from four collinear starts. The list's distances and energies, per Pu, are from rougher runs with fewer k-points, on the structure to which parallel spins first relaxed. With the two compared states relaxed and with the full k-points, the best other state lies 0.4 meV per Pu higher. The gap depends on the order: in r²SCAN+rVV10 and on the same k-points, another state, with opposed spins and no net moment, has a gap that is 0.12 eV wider.", "Parallel spins gain 96 meV per Pu by a distortion that changes the crystal's symmetry, to which an opposed order led, and the comparison allows for that. Much of that gain may come from another filling of the f orbitals, and not from the atoms' moves.", "The list is from before parallel spins gained 96 meV per Pu, so its differences hold much of that gain, and aren't couplings of the spins."]}}